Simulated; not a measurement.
{"formula": "Y11Co4Al9", "space_group": "Cmmm", "property": "magnetic ordering temperature, exchange couplings and magnons", "method": {"name": "r²SCAN linear response, with a classical Monte Carlo", "program": "The DFT code and UppASD 6.0.2"}, "notes": ["The spins are turned slightly, with all the electrons free to relax, and the energy is mapped on E = −Σ J e·e over pairs of unit vectors, so a positive J favours parallel spins.", "The model leaves out anisotropy, which can hold a collinear order against a small gain.", "The Curie–Weiss temperature is much rougher than an ordering temperature, and can have the wrong sign where couplings compete.", "A coupling's neighbours are the number of such pairs that an atom of its first site has, on average.", "An element's sites are numbered as they come in the structure.", "The remaining notes are on the crystal's structure and ground state.", "r²SCAN puts the magnetic metals Cr, Fe and Co too low in energy beside many of their compounds, so one that has been made can seem unstable, most of all where that element is among its competing phases.", "r²SCAN can give a metal moments that are too large, or that the real one lacks, and can choose the wrong order."], "caution": "Some of these results are doubtful; see the notes after them.", "structure": {"cell": {"a": 13.981, "b": 20.946, "c": 3.55}, "sites": [["Y", "2a", 0, 0, 0], ["Y", "4g", 0.3101, 0, 0], ["Y", "4i", 0, 0.165, 0], ["Y", "4i", 0, 0.3756, 0], ["Y", "8p", 0.2419, 0.1712, 0], ["Co", "8q", 0.1568, 0.3983, 0.5], ["Al", "2c", 0.5, 0, 0.5], ["Al", "8q", 0.0995, 0.2701, 0.5], ["Al", "8q", 0.1531, 0.068, 0.5]], "relaxed_in": "r²SCAN", "starting_structure": "a calculated one from the Alexandria database"}, "values": {"neel_temperature_K": null, "mean_field_temperature_K": null, "curie_weiss_temperature_K": 344, "model_keeps_the_order": false, "magnon_bandwidth_meV": null, "mean_spins_by_hirshfeld_partitioning_μB": {"Co": 0.98}, "chief_couplings": [{"pair": "Co–Co", "distance_Å": 3.55, "neighbours": 2, "spins": "parallel", "J_meV": 29.2}, {"pair": "Co–Co", "distance_Å": 4.26, "neighbours": 1, "spins": "parallel", "J_meV": 7.9}, {"pair": "Co–Co", "distance_Å": 5.54, "neighbours": 2, "spins": "parallel", "J_meV": 2.9}, {"pair": "Co–Co", "distance_Å": 6.74, "neighbours": 1, "spins": "opposed", "J_meV": -1.1}, {"pair": "Co–Co", "distance_Å": 7.1, "neighbours": 2, "spins": "parallel", "J_meV": 9.4}, {"pair": "Co–Co", "distance_Å": 8.34, "neighbours": 2, "spins": "opposed", "J_meV": -0.7}, {"pair": "Co–Co", "distance_Å": 10.65, "neighbours": 2, "spins": "parallel", "J_meV": 2.6}]}, "ground_state": {"method": "r²SCAN", "program": "dft", "energy_above_hull_meV_per_atom": 23, "magnetic_order": "antiferromagnetic", "kind_of_order_is_decided_in_this_method": false}, "notes_on_the_results": {"notes": ["In this calculation it is a metal. The moments on Y2 (0.27 μB) and Y5 (0.20 μB) count as induced, and not as spins. Induced moments are by Hirshfeld's partitioning. The spins of Co are given the atoms' own moments, by Hirshfeld's partitioning, since the DFT code's figure for the moment that turns with each is much smaller, or of the other sign. The magnons depend on that choice, and are rough.", "All of one atom's couplings add up to: Co +96.9 meV. In such a sum each counts as positive where it favours this order. The model fades them out between 12 and 24 Å, and each sum is of the faded ones, though the chief couplings are given whole. In the model, parallel spins lie 4.0 meV per spin above this order, with the structure held.", "Cooled in UppASD, the model ends in a spiral or canted state, 0.91 meV per spin below this order. That gain is 1.8% of the cooled state's energy. In that state the Co–Co pairs at 8.34 Å that are opposed in this order have a mean cosine of −0.46, and the Co–Co pairs at 12.96 Å that are opposed in this order have a mean cosine of +0.89.", "In a classical Monte Carlo (UppASD) the cooled state orders at 185 K, against 380 K in mean field. Since that state isn't the collinear order that was calculated, neither of its temperatures is given as a value. Moments this small change their size as they turn, which the model leaves out, so the temperatures may be wrong by a factor of two or more.", "The response is on a k-mesh of 224 points, with a smearing of 0.1 eV.", "A metal's distant couplings converge slowly. In our test on 142 metals of up to 16 atoms, by the force theorem, a k-mesh 1.5 times as fine, with the couplings faded out by 36 Å, changed the mean-field temperature by a median 1%. It changed those stiffnesses and magnon speeds that we would give as values by a median 3%, and one in ten by over 14%, and it reversed the order's stability against small turns in 9 of the metals.", "The remaining notes are on the crystal's structure and ground state.", "The magnetic order is undecided, since the lowest states are too close to rank with confidence."]}, "run_times": {"this_property": ["r²SCAN single point (24 atoms, 40 k-points, spin-polarised, light settings): 17 s on 16 vCPUs (AMD EPYC).", "r²SCAN single point with exchange couplings (24 atoms, 224 k-points, spin-polarised): 14 min on 60 vCPUs (Intel Xeon).", "UppASD, classical Heisenberg Monte Carlo temperature scan with the model's ground state (4 spins and 888 couplings per cell, supercells of some thousands of spins): 3.8 min on 2 vCPUs (AMD EPYC).", "Together these used 14 vCPU-hours."]}}